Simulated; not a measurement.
{"formula": "Cs3Cr2I9", "space_group": "P6_3/mmc", "property": "effective masses", "method": {"name": "r²SCAN+U+rVV10 without spin–orbit coupling or phonons, as the bare bands' conductivity masses, averaged over each edge's carriers at 300 K", "program": "The DFT code and BoltzTraP2 26.3.1", "known_error": "We have no test on magnets, whose masses depend strongly on the functional and the U."}, "notes": ["A carrier's mass is the harmonic mean over directions.", "The distance to the next band is the least at one k-point, among the states within 0.1 eV of the edge.", "The masses are averaged over magnetic domains.", "Spin–orbit coupling on its heavy atoms can change the masses markedly.", "The moments are held in their order, which a real crystal may have lost at 300 K. Another order, even of nearly the same energy, can halve or double a heavy mass.", "These masses can depend strongly on the U, and with the same U two codes differed by a quarter in one of our tests. Real carriers in such a crystal may hop as small polarons, which are left out.", "The remaining notes are on the crystal's structure and ground state.", "In our tests on five chlorides and bromides, the gap in r²SCAN with a U was up to 1.5 eV too narrow.", "With spin–orbit coupling a gap in r²SCAN+U+rVV10 is usually too narrow, so it needn't be nearer the real one than the gap without.", "r²SCAN+U+rVV10 can choose the wrong magnetic order, or give one to a crystal that really has none."], "caution": "The crystal's structure or ground state is in some doubt; see the notes after the results.", "values": {"electron_mass_mₑ": 2.1, "electron_masses_by_direction_mₑ": {"in the ab plane": 2.3, "along c": 1.7}, "electron_density_of_states_mass_mₑ": 2.3, "effective_density_of_conduction_states_at_300_K_per_cm3": 8.7e+19, "distance_to_the_next_conduction_band_of_its_spin_eV": 0.0, "hole_mass_mₑ": 1.8, "hole_masses_by_direction_mₑ": {"in the ab plane": 1.5, "along c": 2.7}, "hole_density_of_states_mass_mₑ": 1.6, "effective_density_of_valence_states_at_300_K_per_cm3": 5.2e+19, "distance_to_the_next_valence_band_of_its_spin_eV": 0.0}, "structure": {"cell": {"a": 8.03, "c": 20.145}, "sites": [["Cs", "2b", 0, 0, 0.25], ["Cs", "4f", "1/3", "2/3", 0.0734], ["Cr", "4f", "1/3", "2/3", 0.6615], ["I", "6h", 0.5089, 0.0178, 0.25], ["I", "12k", 0.1713, 0.3426, 0.5882]], "relaxed_in": "r²SCAN+U+rVV10 (U = 1 eV on Cr)", "starting_structure": "a measured one from the Crystallography Open Database"}, "ground_state": {"method": "r²SCAN+U+rVV10", "program": "dft", "energy_above_hull_meV_per_atom": 0, "magnetic_order": "antiferromagnetic"}, "notes_on_the_results": {"notes": ["The magnetic cell is twice as large as the crystal's primitive cell. That folds the bands, so the next band can be the same one, brought from another wavevector.", "The remaining notes are on the crystal's structure and ground state.", "The ground state's band edges weren't searched for again with spin–orbit coupling, so its gap with that may be too wide."]}, "run_times": {"this_property": ["r²SCAN+U+rVV10 single point with band energies, 10 runs (56 atoms, 36 k-points, spin-polarised): from 2.3 min (bands at 12 k-points) to 16 min (bands at 160 k-points) on 16 vCPUs (AMD EPYC), summing to 1.9 h.", "BoltzTraP2, band interpolation and Boltzmann transport (56 atoms, 52 bands, 537 irreducible k-points): 10 s on 4 vCPUs (AMD EPYC).", "Together these used 30 vCPU-hours."]}}